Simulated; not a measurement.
{"series": "Zn(N(CH3)2)*, on the clean faces of conductors", "what_changes": "the face", "about": "These values are gathered from the members' own records, and the series may have further members that aren't given here. A pair of members is compared in the methods that have both. The methods disagree on it if two put it in opposite orders, each by more than any stated margin, and it's otherwise too close to tell if one is within that margin. Signs are counted likewise. A percentage is null where the mean size is within the margin. Agreement between methods doesn't show that they're right.", "quantities": [{"quantity": "the energy of Zn(solid) + 2 CH4(g) + NH3(g) → Zn(N(CH3)2)* + 2.5 H2(g), in eV", "methods_and_checks": ["Plane-wave PAW DFT. rev-vdW-DF2 made the structures and vibrations, from starts that learned potentials proposed, and r²SCAN+rVV10, optB88-vdW and RPBE are single points on those structures. optB88-vdW is close kin to rev-vdW-DF2, so their agreement shows little, and RPBE has no dispersion, so it binds large fragments too weakly. A star marks what is adsorbed. Each fragment is alone in its cell on a clean face, where a film that grows is crowded and rough. Energies are electronic, with no zero-point energy unless they say so. Against 9 binding energies of H, O and small molecules on Ru, Rh and Ir, derived from measurements, the mean absolute error was 0.33 eV (29% of the mean size) in rev-vdW-DF2, 0.49 (43%) in r²SCAN+rVV10, 0.33 (29%) in optB88-vdW and 0.29 (25%) in RPBE. In rev-vdW-DF2, all of them were too strong. RPBE's error is mostly that of NH₃ and two alkanes, which it binds too weakly or not at all. In rev-vdW-DF2, 7 differences between them of over 0.2 eV (0.61 on average) were 25% off, and 100% had the right sign. So rev-vdW-DF2 missed our pass mark (0.2 eV and 25%, with differences under 50% off and 85% right in sign). Trends between faces are barely tested. No measured case had a halogen, a precursor or a large ligand, or was on Mo or a compound. In all 26 whole reactions that were checked against tabulated enthalpies (of metal halides, carbonyls and RuO₄), all four methods put the way from the gaseous precursor to the film too far uphill, by a mean 1.6 to 1.9 eV a molecule (47% to 57% of the mean size). Their spread doesn't show this error, and how it's shared among the steps is unknown."], "members": [{"member": "Mo(110)", "rev-vdW-DF2": 0.7, "r²SCAN+rVV10": 0.93, "optB88-vdW": 0.6, "RPBE": 1.84}, {"member": "W(110)", "rev-vdW-DF2": 0.56, "r²SCAN+rVV10": 0.74, "optB88-vdW": 0.5, "RPBE": 1.72}], "agreement": {"margin": 0.05, "all methods but RPBE": {"on_each_member's_sign": {"agree": 2, "disagree": 0}, "on_each_pair's_order": {"agree": 1, "disagree": 0}}, "all methods": {"on_each_member's_sign": {"agree": 2, "disagree": 0}, "on_each_pair's_order": {"agree": 1, "disagree": 0}}, "r²SCAN+rVV10 against rev-vdW-DF2": {"on_each_member's_sign": {"agree": 2, "disagree": 0}, "on_each_pair's_order": {"agree": 1, "disagree": 0}, "mean_difference": 0.205, "mean_absolute_difference_as_percent_of_the_mean_size": 32.5, "mean_absolute_difference_in_changes_between_members_as_percent_of_their_mean_size": 35.7}, "optB88-vdW against rev-vdW-DF2": {"on_each_member's_sign": {"agree": 2, "disagree": 0}, "on_each_pair's_order": {"agree": 1, "disagree": 0}, "mean_difference": -0.08, "mean_absolute_difference_as_percent_of_the_mean_size": 12.7, "mean_absolute_difference_in_changes_between_members_as_percent_of_their_mean_size": 28.6}, "RPBE against rev-vdW-DF2": {"on_each_member's_sign": {"agree": 2, "disagree": 0}, "on_each_pair's_order": {"agree": 1, "disagree": 0}, "mean_difference": 1.15, "mean_absolute_difference_as_percent_of_the_mean_size": 182.5, "mean_absolute_difference_in_changes_between_members_as_percent_of_their_mean_size": 14.3}}}]}